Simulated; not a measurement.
{"film": "amorphous In–Ga–Zn oxide (In:Ga:Zn = 3:2:1)", "defect": "an oxygen vacancy", "method": "Plane-wave PAW DFT in VASP 6.6.1, with the potentials In_d, Ga_d_GW, Zn, O and H, at 450 eV, in a periodic amorphous cell of about 72 metal atoms, made self-consistent at the one k-point (¼, ¼, ¼). Each run begins with a rough one in PBEsol, which in a charged cell gives a BRMIX warning, as it starts from neutral atoms. Every run is a single point at a structure that r²SCAN relaxed in our DFT code, in a cell that a learned potential had quenched. A defect's structure is a minimum from a search about one site. It needn't be the lowest there, nor its charge the stable one. The cell has one defect for about 100 O, and a uniform background cancels any charge. Its O are matched to the perfect film's by the least movement, which also names any vacant site, and a distance from the defect is from the nearest of that site and its H. r²SCAN and LAK are meta-GGAs, and HSE06 is a screened hybrid. A shift is a core electron's binding energy, as XPS sees it, less its element's mean in the perfect cell. An initial-state shift has no hole, and is that of the depth of r²SCAN's 1s level, for the metals too. A shift with the hole comes from the cost in total energy of taking an electron from one atom's O 1s, In 3d, Ga 2p or Zn 2p shell and out of the cell, while the valence electrons relax, without spin, and the atoms and the other core electrons are held. That cost less the 1s level's depth is set against its mean over eight O, or two atoms of that metal, drawn at random from the perfect cell, and the difference is added to the initial-state shift. A defect's cell is aligned with the perfect one on the levels of the half of the atoms that lie furthest from the defect. The atoms described are any hydroxyl's O, the nearest metal to any H on metal and, where electrons are trapped, the nearby metal or pair of metals whose spheres gain most s electrons in r²SCAN. Beside an H, those must also match the metals that hold the electrons in our DFT code. If that leaves no O or no metal, the most changed one is added, which is that within 4 Å whose 1s level the defect moves most, up or down. In, Ga and Zn count as bonded to O within 2.65, 2.35 and 2.5 Å, and to H within 2.45, 2.2 and 2.25, and H to O within 1.3.", "film's_making": "The film is modelled by 8 cubic, periodic and stoichiometric cells of 174 atoms, with no surface and no hydrogen of their own. A learned potential cooled each from a melt, at 10 K/ps from 1,900 to 700 K, at no pressure. r²SCAN relaxed the cells to zero pressure, though a cube keeps a shear stress of about 1 GPa, and aged them: it put a vacancy (neutral, and +2) or a proton at each O, or a hydride beside each metal atom, relaxed, undid that and relaxed again, and kept any form that was over 0.04 eV lower with no O–O or metal–metal bond. A wider search can still find lower ones. A sputtered or ALD film isn't made so, and its structure may differ.", "known_errors": "An initial-state shift can have the wrong sign beside a defect: in our first 450 or so defects, r²SCAN's hole added 0.4 to 1.0 eV at a hydroxyl, and took 0.3 to 1.0 eV from a metal with trapped electrons, 0.2 ± 0.1 from a hydride's metal and 0.1 ± 0.2 from an O beside a vacancy. Beside a charged defect that was alone, with no free carriers, the shifts would be roughly 0.2 eV higher for each positive charge and lower for each negative one, which can be 100% of them, and that isn't added. The few drawn atoms leave the zero of the shifts with a hole unsure by about 0.04 eV, or 8% of a shift of 0.5 eV. In five defects' cells, a cutoff of 600 eV or four k-points moved r²SCAN's shifts by at most 0.01 eV, or 2% of their mean size. Between gases, such shifts were within about 5% of those of PySCF with all electrons, though each metal had only two or three gases. No larger cell was tried, and no second code has repeated a film.", "lab_check": "Against hydroxyls' measured O 1s shifts in eight crystalline hydroxides and oxyhydroxides, r²SCAN's were 14% (0.16 eV) off on average, mostly too small, which passes our bar of 25%. LAK's and HSE06's were 12% off. In amorphous InGaZnO₄, ZnGa₂O₄ and ZnAl₂O₄, seven separations of O 1s from a metal's line, less the same in that metal's own oxide, were 92% (0.23 eV) off in r²SCAN, which misses that bar, though the sources themselves scatter by 0.1 to 0.3 eV. The shifts of metal–metal bonds in GaSe and InSe had the right sign and were 33% too small, but are too few for a test. No shift at a vacancy or a hydride was checked.", "series": "XPS shifts: oxygen vacancies in amorphous In–Ga–Zn oxide (In:Ga:Zn = 3:2:1)", "cell": {"name": "cell 6, site 108", "atoms_with_no_defect": "In36 Ga24 Zn12 O102", "side_Å": 13.09, "film's_density_g/cm³": 6.15}, "charge": "+2", "metals_about_the_vacant_site_in_the_perfect_film": "InGa2", "atoms_within_4_Å_of_the_defect_or_described_below,_by_their_numbers_in_this_cell,_xyz_in_Å": "the vacant site: 0.00 0.00 0.00; O 122: 0.83 -0.25 1.16; Ga 49: -1.00 -0.69 1.23; In 17: 1.94 -1.28 -0.33; O 136: -2.35 -0.41 -0.03; O 115: 1.41 0.11 -2.31; O 88: -1.45 2.13 1.01; O 128: 1.60 2.35 0.59; Ga 41: 1.83 1.16 2.00; Ga 55: -0.06 2.95 0.13; O 137: 0.58 -2.60 -1.33; O 168: -1.13 -2.55 1.42; O 143: 0.02 2.85 -1.73; O 93: -1.54 -0.34 2.95; In 3: 0.18 -1.47 -3.17; In 29: -3.08 1.73 -0.35; O 109: 3.49 0.06 -0.69; Zn 65: 0.62 1.58 -3.45; In 0: -0.96 -3.81 -0.31", "about_this_form": ["A wider search in r²SCAN has since found a lower form at this site and charge."], "atoms": [{"line": "O 1s of atom 122", "is": "the most changed O within 4 Å", "neighbours_(and_how_many_O_each_metal_has)": "Ga at 1.88 Å (4 O), Ga at 1.93 Å (4 O), In at 2.13 Å (6 O)", "from_the_defect_Å": 1.45, "in_the_perfect_film": "Ga at 1.85 Å (4 O), Ga at 1.88 Å (4 O), In at 2.20 Å (5 O)", "moved_from_there_Å": 1.43, "initial-state_shift_in_r²SCAN_eV": 0.58, "of_which_the_change_from_the_perfect_film_eV": 0.5, "shift_with_the_hole_eV": {"r²SCAN": 0.71, "LAK": 0.75, "HSE06": 0.75}}, {"line": "Zn 2p of atom 65", "is": "the most changed metal within 4 Å", "neighbours": "O at 2.01, 2.02, 2.04, 2.15 and 2.22 Å; nearest metal Ga at 2.96 Å", "from_the_defect_Å": 3.84, "in_the_perfect_film": "O at 1.97, 2.01, 2.06, 2.10 and 2.16 Å; nearest metal Ga at 3.01 Å", "moved_from_there_Å": 0.09, "initial-state_shift_in_r²SCAN_eV": 0.19, "of_which_the_change_from_the_perfect_film_eV": 0.27, "shift_with_the_hole_eV": {"r²SCAN": 0.14, "LAK": 0.18, "HSE06": 0.15}}], "other_atoms_within_4_Å": {"columns": "the atom (and its neighbours), its distance from the defect in Å, its initial-state shift in r²SCAN, and the change in that from the perfect film, in eV", "rows": ["Ga 49 (4 O) 1.73 0.20 0.24", "In 17 (6 O, was 5 O) 2.35 0.26 0.09", "O 136 (InGa2) 2.39 0.62 0.22", "O 115 (In2GaZn, was InGaZn) 2.71 0.19 0.39", "O 88 (In2Ga) 2.77 0.15 0.28", "O 128 (InGa2) 2.90 0.05 -0.21", "Ga 41 (4 O) 2.95 -0.03 0.20", "Ga 55 (4 O) 2.95 -0.05 0.02", "O 137 (In3Zn) 2.98 0.79 0.21", "O 168 (In2Ga) 3.13 0.03 -0.03", "O 143 (GaZn3) 3.34 0.19 -0.11", "O 93 (In2GaZn, was InGaZn) 3.34 0.37 -0.03", "In 3 (5 O) 3.50 0.04 0.07", "In 29 (5 O) 3.55 0.28 0.04", "O 109 (In2Ga) 3.55 0.02 -0.16", "In 0 (5 O) 3.94 0.45 0.12"]}, "initial-state_shifts_in_r²SCAN_of_the_cell's_101_O": {"mean_change_from_the_perfect_film_of_the_10_within_4_Å_eV": 0.1, "greatest_eV": {"here": 0.79, "at_the_same_sites_in_the_perfect_film": 0.76}, "number_over_+0.8_eV": {"here": 0, "at_the_same_sites_in_the_perfect_film": 0}}, "rough_addition_to_the_shifts_beside_the_defect_if_it_were_alone,_with_no_background_or_free_carriers,_as_a_point_charge_in_the_film's_calculated_static_permittivity_eV": 0.37, "mean_seconds_for_one_hole_on_16_vCPUs,_with_the_last_two_starting_from_r²SCAN's_orbitals": {"the start in PBEsol": 340, "r²SCAN": 492, "LAK": 702, "HSE06": 3614}, "run_times": ["r²SCAN ground state, with core levels and field gradients, in VASP, 2 runs (173 to 174 atoms): 489 to 574 s each on 16 vCPUs (Intel Xeon).", "single points with a core hole in r²SCAN, then LAK, then HSE06, in VASP, 2 runs (173 atoms): 3,686 to 6,616 s each on 16 vCPUs (AMD EPYC).", "LAK ground state, with core levels and field gradients, in VASP (173 atoms): 823 s on 16 vCPUs (Intel Xeon).", "HSE06 ground state, with core levels and field gradients, in VASP (173 atoms): 2,509 s on 16 vCPUs (AMD EPYC)."]}